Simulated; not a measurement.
{"formula": "FeSO4", "space_group": "Pnma", "property": "relaxed structure and ground state", "method": {"name": "PBE+D3", "program": "dft", "in_general": "The crystal is relaxed with density functional theory in a plane-wave PAW code, using PBE+D3, with spin. That is PBE, a GGA functional, with the D3(BJ) correction for dispersion forces. DFT starts from a learned potential's guess (PET-MAD or PET-OMat) where that lies near the starting structure, and from the starting structure too where the guess goes far. A few collinear magnetic orders are tried wherever a moment survives, and the relaxation keeps the starting symmetry unless such an order lowers it. All this is at 0 K, for perfectly ordered crystals, without zero-point energy, spin–orbit coupling or a Hubbard U."}, "caution": "Some of these results are doubtful; see the notes after them.", "structure": {"cell": {"a": 8.749, "b": 6.784, "c": 4.825}, "sites": [["Fe", "4a", 0, 0, 0], ["S", "4c", 0.1777, 0.25, 0.4736], ["O", "4c", 0.1221, 0.25, 0.7668], ["O", "4c", 0.3508, 0.25, 0.463], ["O", "8d", 0.1249, 0.0676, 0.3341]], "relaxed_in": "PBE+D3", "starting_structure": "a measured one from the Crystallography Open Database", "before_relaxation": {"space_group": "Pnma", "cell": {"a": 8.704, "b": 6.801, "c": 4.787}, "sites": [["Fe", "4a", 0, 0, 0], ["S", "4c", 0.1782, 0.25, 0.4766], ["O", "4c", 0.1222, 0.25, 0.7681], ["O", "4c", 0.3496, 0.25, 0.4686], ["O", "8d", 0.1259, 0.0708, 0.3377]]}}, "values": {"volume_Å3_per_atom": 11.93, "density_g_per_cm3": 3.52, "formation_energy_eV_per_atom": -1.261, "band_gap_eV": 0.3, "least_direct_gap_eV": 0.3, "magnetic_order": "antiferromagnetic", "net_spin_moment_μB_per_formula_unit": 0.0, "largest_atomic_spin_moment_μB": 3.3}, "measured": ["Measured at an unlisted temperature: a = 8.704 Å, b = 6.801 Å and c = 4.787 Å (Weil, Acta Crystallographica E, 2007; COD 2216658). The relaxed volume is 1.1% larger. In the measured cell, the relaxed fractional coordinates put every atom within 0.03 Å of its measured place."], "notes_on_the_results": {"notes": ["Relaxed FeSO₄: space group Pnma, 24 atoms in the primitive cell, 11.93 Å³ per atom, 3.52 g/cm³", "Neighbours: Fe has 6 O (2 at 2.00, 2 at 2.15 and 2 at 2.30 Å) [FeO₆ octahedron, uneven bonds, angles 75 to 105°]. S has 4 O (2 at 1.48, 1 at 1.50 and 1 at 1.52 Å). O1 has 1 S at 1.50 Å and 2 Fe at 2.30 Å. O2 has 1 S at 1.52 Å and 2 Fe at 2.15 Å. O3 has 1 S at 1.48 Å and 1 Fe at 2.00 Å (S–O–Fe 137°). The shortest Fe–Fe distance is 3.39 Å.", "Formation energy: −1.261 eV per atom, from ferromagnetic bcc Fe (space group Im-3m), orthorhombic S₈ (space group Fddd) and O₂ molecules.", "D3's coefficients for Fe aren't steady in this crystal. As its lengths go from 85% to 102%, their change moves D3's energy by 46 meV per atom, by the program s-dftd3. In our tests of HSE06+D3, crystals in which it moved by over 8 meV per atom typically came out 2% larger in volume than in r²SCAN+rVV10, and others 3% smaller. So this cell and its energy may be false.", "Magnetism: antiferromagnetic, with no net moment. Spins are parallel out to 3.39 Å, and opposed in all of the Fe–Fe pairs at 4.82 Å and in half at 5.00 Å. The spins form (001) layers 2.4 Å apart, two up and two down. The moments within atomic spheres, whose radii are about 0.4 of each atom's shortest bond and so grow with it, are Fe ±3.30, O1 ±0.03, O2 ±0.05, O3 ±0.04 μB.", "This is the lowest state found from 16 collinear starts. On the structure relaxed from parallel spins, rougher runs with fewer k-points give the states these energies in meV per Fe, by the share of Fe–Fe pairs that are opposed: this order (none at 3.39 Å, all at 4.82 Å and half at 5.00 Å), −13.1; none at 3.39 Å, none at 4.82 Å and all at 5.00 Å, −11.0; half at 3.39 Å, all at 4.82 Å and half at 5.00 Å, −7.6; none at 3.39 Å, none at 4.82 Å and half at 5.00 Å, −5.6; all at 3.39 Å, none at 4.82 Å and none at 5.00 Å, −5.3; parallel, 0. With the full k-points, and relaxed only where that promised a gain, this state lies 13.1 meV per Fe below parallel spins. Relaxing this order promised next to no gain, so its structure is the one to which the parallel start relaxed. The list leaves out further states, from −3.7 up.", "Band gap (PBE+D3): 0.30 eV, direct. That is in the zone of the magnetic cell, which is twice as large as the crystal's primitive cell and folds its bands."], "on_the_method": {"caveats": ["D3's coefficients for Fe aren't steady in this crystal. As its lengths go from 85% to 102%, their change moves D3's energy by 46 meV per atom, by the program s-dftd3. In our tests of HSE06+D3, crystals in which it moved by over 8 meV per atom typically came out 2% larger in volume than in r²SCAN+rVV10, and others 3% smaller. So this cell and its energy may be false.", "D3's coefficients change steeply with this crystal's size, which may have given it a false cell, energy, modulus or magnetic order."]}}, "run_times": {"this_calculation": ["PBE+D3 single point, 10 runs (24 atoms): from 10 s to 28 s (both of those: 54 k-points, spin-polarised, light settings) on 4 vCPUs (AMD EPYC), summing to 3.5 min.", "PBE+D3 single point, 15 runs (spin-polarised): from 12 s (48 atoms, 24 k-points, light settings) to 45 s (48 atoms, 3×3×3 k-mesh, light settings) on 16 vCPUs, summing to 5.3 min.", "PBE+D3 relaxation (24 atoms, 72 k-points, spin-polarised, 7 steps): 19 s on 16 vCPUs (AMD EPYC).", "PBE+D3 single point with band energies, 2 runs (48 atoms, 72 k-points, spin-polarised): 34 s (bands at 8 k-points) and 2.2 min (bands at 49 k-points) on 16 vCPUs (AMD EPYC).", "s-dftd3, D3 dispersion energies at several volumes (24 atoms): 1 s on 4 vCPUs (Intel Xeon).", "Together these used 2.5 vCPU-hours."]}}